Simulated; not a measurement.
{"formula": "C6H16N6NiS2", "space_group": "P-1", "property": "effective masses", "method": {"name": "r²SCAN+rVV10 without spin–orbit coupling or phonons, as the bare bands' conductivity masses, averaged over each edge's carriers at 300 K", "program": "The DFT code and BoltzTraP2 26.3.1"}, "notes": ["A carrier's mass is the harmonic mean over directions.", "The distance to the next band is the least at one k-point, among the states within 0.1 eV of the edge.", "Values are capped at 50 mₑ. A heavier mass is only rough, and the interpolation's noise can make it far too light.", "Coordinates of k are in the reciprocal axes of the conventional cell."], "caution": "Some of these results are doubtful; see the notes after them.", "values": {"electron_mass_mₑ": 2.1, "electron_masses_by_direction_mₑ": {"at 9° from [1−10]": 0.98, "at 15° from [01−1]": 2.4, "at 22° from [111]": 37}, "electron_density_of_states_mass_mₑ": 4.0, "effective_density_of_conduction_states_at_300_K_per_cm3": 2e+20, "conduction_bottom_at": "zone-boundary point k = (0.5, 0.5, 0.5)", "distance_to_the_next_conduction_band_eV": 1.97, "hole_mass_mₑ": 10, "hole_masses_by_direction_mₑ": {"at 2° from b": 3.7, "at 16° from [10−1]": 48, "at 19° from [101]": "over 50"}, "hole_density_of_states_mass_mₑ": 13, "effective_density_of_valence_states_at_300_K_per_cm3": 1.2e+21, "valence_top_at": "zone-boundary point k = (0, 0.5, 0)", "distance_to_the_next_valence_band_eV": 0.19}, "structure": {"cell": {"a": 5.533, "b": 7.132, "c": 7.628, "alpha": 71.08, "beta": 89.24, "gamma": 82.6}, "sites": [["Ni", "1a", 0, 0, 0], ["C", "2i", 0.1056, 0.8114, 0.3749], ["C", "2i", 0.2048, 0.3293, 0.7465], ["C", "2i", 0.3498, 0.8495, 0.7661], ["N", "2i", 0.1085, 0.1424, 0.7542], ["N", "2i", 0.3008, 0.0387, 0.6749], ["N", "2i", 0.4885, 0.2666, 0.3019], ["H", "2i", 0.0489, 0.7398, 0.5162], ["H", "2i", 0.0635, 0.4333, 0.7784], ["H", "2i", 0.1742, 0.9501, 0.367], ["H", "2i", 0.2479, 0.7137, 0.3356], ["H", "2i", 0.2703, 0.3971, 0.6073], ["H", "2i", 0.3559, 0.2928, 0.847], ["H", "2i", 0.4029, 0.1965, 0.4204], ["H", "2i", 0.406, 0.3959, 0.2114], ["S", "2i", 0.2006, 0.7339, 0.9674]], "relaxed_in": "r²SCAN+rVV10", "starting_structure": "a measured one from the Crystallography Open Database"}, "ground_state": {"method": "r²SCAN+rVV10", "program": "dft", "energy_above_hull_meV_per_atom": 196, "magnetic_order": "none"}, "notes_on_the_results": {"notes": ["Holes, whose edge lies at the zone-boundary point k = (0, 0.5, 0): 3.66 mₑ at 2° from b, 47.7 at 16° from [10−1] and 170 at 19° from [101], with a harmonic mean of 9.99. Their density-of-states mass, with all bands and valleys, is 12.9 mₑ. At the edge's own wavevector, the next band lies 0.32 eV lower. Among the states within 0.1 eV of the edge, that vertical distance falls to about 0.19 eV.", "HSE06 puts the valence top at zone-boundary point k = (0, 0.5, 0.5), so the holes' masses may differ from these.", "The gap of these bands, 1.61 eV, is well under HSE06's with spin–orbit coupling, 3.43, so their edges may be other states than the real ones, or have other shapes.", "The remaining notes are on the crystal's structure and ground state.", "Its volume ends 5% smaller than in the measured structure from which it began. The calculation leaves out thermal and zero-point expansion.", "In our tests on crystals of molecules, so narrow a gap in r²SCAN+rVV10 was typically 40 to 50% narrower than HSE06's."], "on_the_method": {"known_error": "We have no test on crystals of molecules or on bands as narrow as its holes', whose masses depend strongly on the functional, and whose real carriers often hop as small polarons."}}, "run_times": {"this_property": ["r²SCAN+rVV10 single point with band energies, 5 runs (31 atoms, 36 k-points): from 12 s (bands at 101 k-points) to 16 s (bands at 320 k-points) on 16 vCPUs (AMD EPYC), summing to 66 s.", "BoltzTraP2, band interpolation and Boltzmann transport (31 atoms, 3 bands, 636 irreducible k-points): 8 s on 4 vCPUs (AMD EPYC).", "Together these used 18 vCPU-minutes."]}}